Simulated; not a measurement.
{"formula": "BiGaTe", "space_group": "Cm", "property": "point defect", "of": {"defect": "Sb on Te's site", "site": ["Te", "2a", 0.2502, 0, 0.6809]}, "method": {"name": "r²SCAN+rVV10 supercell at one k-point, searched from several starting structures in PBEsol, corrected for its size, and set against HSE06's band edges", "program": "VASP 6.6.1, with our DFT code for the band edges and the permittivity, and pydefect 0.10.1 for the correction", "known_error": "Twenty-four acceptors' levels were 0.26 eV from measured ones on average, and mostly too deep; formation energies were 0.5 eV off for Schottky and Frenkel pairs, nearly all in halides, and a like calculation of neutral oxygen vacancies was 0.8 eV off."}, "notes": ["Only the nearest neighbours are listed, so longer bonds may be left out.", "The remaining notes are on the crystal's structure and ground state.", "The ground state's two gaps alone don't show whether spin–orbit coupling has inverted the bands.", "Without spin–orbit coupling, the gap in r²SCAN+rVV10 of a compound of Pb, Bi or Po can be far wider than the real one, as it is in PbTe and Bi₂Te₃.", "With spin–orbit coupling a gap in r²SCAN+rVV10 is usually too narrow, unless the bands are inverted, so it needn't be nearer the real one than the gap without."], "caution": "Some of these results are doubtful; see the notes after them.", "values": {"host_band_gap_eV": 1.5, "stable_charges": [0, -1], "transition_levels": [{"charges": "0/-1", "above_valence_band_eV": 0.19, "below_conduction_band_eV": 1.31}], "formation_energy_with_fermi_level_at_valence_band_top_eV": {"0": 0.97, "-1": 1.16}, "formation_energy_with_fermi_level_in_mid_gap_eV": 0.41, "growth_for_these_energies": {"favours_the_defect": "most", "chemical_potentials_from_elements_at_0_K_eV": {"Sb": -0.05, "Te": -0.47}, "in_equilibrium_with": ["the phases into which the crystal would decompose, in its place", "solid GaTe from the Materials Project", "solid GaSb from the Materials Project"]}, "unpaired_electrons": {"0": 1, "-1": 0}}, "structure": {"cell": {"a": 16.307, "b": 4.151, "c": 6.856, "beta": 115.49}, "sites": [["Bi", "2a", 0, 0, 0], ["Bi", "2a", 0.4931, 0, 0.678], ["Ga", "2a", 0.1836, 0, 0.2512], ["Ga", "2a", 0.674, 0, 0.7872], ["Te", "2a", 0.2502, 0, 0.6809], ["Te", "2a", 0.7798, 0, 0.2101]], "relaxed_in": "r²SCAN+rVV10", "starting_structure": "a calculated one from the Alexandria database"}, "ground_state": {"method": "r²SCAN+rVV10", "program": "our DFT code", "energy_above_hull_meV_per_atom": 52, "magnetic_order": "none"}, "notes_on_the_results": {"notes": ["Charges from +1 to −1 were calculated, in a supercell of 48 atoms whose images lie 10.8 Å apart. There, at one mean-value k-point, away from Γ, VASP relaxed ten defect structures with PBEsol, and then, with r²SCAN+rVV10, the best at each charge that the defect held. A relaxation stops, often at its first step in the second functional, once it is predicted to gain under 4 meV more in the first or 8 meV in the second, and that gain is counted. One that runs out of steps may have up to 50 meV left. The size correction (after Kumagai and Oba) uses a static permittivity of 9.5 to 13.8 by axis. Of two sites it is on the one that is lowest at a charge of −1, by 0.01 eV in PBEsol. Its other charges were started only there, and on another site its levels may differ.", "Aligned by the mean electrostatic potential, HSE06's valence-band top lies 0.13 eV below r²SCAN+rVV10's, and its conduction-band bottom 0.20 eV above r²SCAN+rVV10's, whose gap is 1.16 eV with the supercell's settings. These values leave out spin–orbit coupling, which narrows the ground state's gap by 0.59 eV. Unless it is said below, a deep level stays put while those edges move, so its depth changes by that edge's shift.", "At a charge of 0 the hole has a wide orbital made of the band's own states, so that hole's energy is counted from the valence-band top, and moves with it from r²SCAN to HSE06.", "At a charge of −1, it has 3 Ga at 2.63 Å, where Te had 3 Ga at 2.67 Å. At a charge of 0, with one unpaired electron, it has 3 Ga at 2.61 to 2.63 Å, where Te had 3 Ga at 2.67 Å.", "These energies put the crystal 52 meV per atom above its competing phases of other formulas, so it is taken as level with them, which narrows the chemical potentials' range or fixes them.", "The following capture's numbers are only for information, and aren't settled, since a carrier has a wide orbital, which so small a cell confines. At a charge of 0 the defect can capture an electron from the conduction-band bottom, which frees 1.31 eV. The atoms then move, by 8.1 amu^½ Å in mass-weighted distance, and give 0.11 eV to phonons, so the emission peaks at 1.20 eV. By the forces that set off that motion, the phonons' mean energy is 13 meV, and so the Huang–Rhys factor is 8.6. That makes the band 0.09 eV wide at half its height in the cold, and 0.18 eV at 300 K. The two states' parabolas cross 3.3 eV up, which is the classical barrier to capture without light. Any error in HSE06's gap passes into these energies.", "With the Fermi level at the valence-band top, the formation energy is 1.06 eV at a charge of +1. By these runs that charge is never stable, and in a larger cell the defect may not keep it.", "With the Fermi level less than 0.34 eV below the conduction-band bottom its energy is below zero, so it would form until it had pushed the Fermi level back. No growth is in equilibrium with so unstable a crystal. Its own atoms' chemical potentials are on average 0.05 eV higher than those that are used, and one element's may be many times that, which would shift the formation energies, but not the levels."]}, "run_times": {"this_property": ["Our DFT code, r²SCAN single point, 2 runs (6 atoms): 8 s (48 k-points) and 18 s (200 k-points) on 4 vCPUs (AMD EPYC).", "Our DFT code, r²SCAN single point with band energies, 5 runs (6 atoms): from 10 s (48 k-points, bands at 11 k-points) to 24 s (135 k-points, bands at 4 k-points) on 4 vCPUs, summing to 90 s.", "Our DFT code, HSE06 single point with band energies (6 atoms, 80 k-points, bands at 5 k-points): 3.4 min on 16 vCPUs (Intel Xeon).", "Our DFT code, r²SCAN DFPT Γ-point phonons, permittivity and Born charges with their ground state (6 atoms, 135 k-points, 525-point k-mesh for the density and further k-points of its own for the field's response): 2.6 min on 16 vCPUs (Intel Xeon).", "pydefect, finite-size charge corrections, 11 runs: 2 s each on 4 vCPUs (Intel Xeon), summing to 22 s.", "Its runs, timed or not, include those on the perfect crystal, and any on an element, but not those behind its hull of competing phases."]}}